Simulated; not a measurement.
{"title": "HF breaking the Si–N back bond of (*N)(*O)₂SiF, with H₂O as the proton's relay, on amorphous Si₂N₂O with 1.7 NH₂, 3.4 OH and 3.4 NH per nm², at site 2", "sort": "cleavage of a back bond", "process": "chemical etching, by neutral molecules or atoms in a vacuum, with no ions, light or solvent", "equation": "(*N)(*O)₂SiF + HF(g) + H₂O(g) → (*O)₂SiF₂ + *NH + H₂O(g)", "notation": "A star marks an atom that is bound to the rest of the solid, a dot a dangling bond, and (g) one molecule or atom in the gas.", "surface": "amorphous Si₂N₂O with 1.7 NH₂, 3.4 OH and 3.4 NH per nm². On the reacting Si atom, F took the place of NH₂. The values are those of this slab's site 2 alone, and a glass's other sites can differ widely, even with the same formula.", "molecules": ["HF, hydrogen fluoride", "H₂O, water"], "series": [{"series": "A molecule breaks one of a surface atom's bonds (the etchant: HF; the surface: amorphous Si₂N₂O with 1.7 NH₂, 3.4 OH and 3.4 NH per nm²; the site: 2; the bond: to *N (a back bond); the atom's end groups: F; the atom's bonds to the solid: 3)", "what_changes": "the proton's relay", "here": "H₂O"}, {"series": "A molecule breaks one of a surface atom's bonds (the etchant: HF; the proton's relay: H₂O; the surface: amorphous Si₂N₂O with 1.7 NH₂, 3.4 OH and 3.4 NH per nm²; the site: 2; the atom's end groups: F; the atom's bonds to the solid: 3; the kind of bond: one to the solid)", "what_changes": "the bond", "here": "to *N (a back bond)"}, {"series": "A molecule breaks one of a surface atom's bonds (the etchant: HF; the proton's relay: H₂O; the surface: amorphous Si₂N₂O with 1.7 NH₂, 3.4 OH and 3.4 NH per nm²; the site: 2; the bond: to *N (a back bond); the atom's bonds to the solid: 3)", "what_changes": "the atom's end groups", "here": "F"}, {"series": "A molecule breaks one of a surface atom's bonds (the etchant: HF; the proton's relay: H₂O; the atom's end groups: F; the atom's bonds to the solid: 3; the kind of bond: one to the solid)", "what_changes": "the surface and its site, and where an atom has unlike bonds the one that breaks", "here": "amorphous Si₂N₂O with 1.7 NH₂, 3.4 OH and 3.4 NH per nm²; site 2; (*N)(*O)₂SiF; bond to *N (a back bond)"}, {"series": "A molecule breaks one of a surface atom's bonds (the etchant: HF; the proton's relay: H₂O; the surface: amorphous Si₂N₂O with 1.7 NH₂, 3.4 OH and 3.4 NH per nm²; the site: 2; the atom's end groups at first: F; the kind of bond: one to the solid; the earlier steps' gas: HF)", "what_changes": "the number of earlier steps on that atom, and where an atom has unlike bonds the one that breaks", "here": "0, (*N)(*O)₂SiF, bond to *N (a back bond)"}], "method": {"slab": "The slab was cut from a glass that learned NEP potentials quenched from the melt, and that r²SCAN+rVV10 relaxed to zero stress. Its lower part is held, and the cut bonds there are capped with H. The learned PET-MAD-S 1.6 annealed both the glass and the slab's top, and r²SCAN+rVV10 then chose among several forms. For this record DFT relaxed all but the 43 held atoms of the slab's 113 (Si₃₅N₃₇H₂₂O₁₈F), in a periodic cell of 10.92 by 10.79 Å at 90° (1.18 nm²) that is 25 Å high. The cell's sides and the held atoms' places were set beforehand, with our DFT code, another plane-wave PAW code.", "dft": "Plane-wave PAW DFT in VASP 6.6.1, with a cutoff of 500 eV, the Γ point alone, Gaussian smearing of 0.01 eV and a dipole correction. Each gas is one molecule in a box, at the same cutoff. The PAW datasets are VASP's F_GW_new, H_GW, N_GW_new, O_GW_new and Si, whose projectors are applied in real space on slabs. Structures were converged on r²SCAN+rVV10's own forces, to 0.03 eV/Å unless a doubt says otherwise, by our optimiser, in which a learned potential only chooses the next point. Each energy is then a single point from a fresh start, with its total moment held at a whole number. Where a closed shell on a slab had orbitals that polarise easily, or a narrow gap, a start with opposed moments was tried too, and a triplet if that won, if the gap was narrow or, in r²SCAN+rVV10, if one atom had filled and empty levels close together. A molecule with a small gap was tried at other total moments. Other methods began from r²SCAN+rVV10's moments, and on a slab kept an open shell's total. The lowest state is given, and that search can miss a lower one. The values in HSE06-D3(BJ), rev-vdW-DF2 and RPBE are such single points on r²SCAN+rVV10's structures, and not those methods' own minima or saddles. RPBE has no dispersion term, so can put a state that dispersion binds, as it does a large adsorbed molecule, far too high. Short launches in RPBE start each run, seed its spins, and print the charges of r²SCAN+rVV10's orbitals, which they then hold still. Their energies and forces, of which VASP can warn, aren't used. HSE06's exact exchange is on VASP's coarser grid (PRECFOCK = Fast), which by an estimate puts about 1% of such cases off by 0.02 to 0.05 eV, or over 10% of a small value.", "search": "Paths were searched with the potential PET-MAD (PET-MAD-S 1.6, learned from r²SCAN without spin), with D3(BJ) added. From 1 choice of reacting atoms it relaxed 240 poses with the bonds half made, tried to climb from 22 of them to saddles, and drove the bonds from 78 other starts, and found 0 paths. 2 of the lowest paths were then tried in DFT. A path, or another reaction altogether, may exist. Beside those counts, a second search from 29 new starts, with another learned potential, offered DFT two further paths. The lowest product was also sought by a second search, from new starts. DFT also relaxed an adsorbed form that an earlier search had met on this surface, for this step or another. That gave the adsorbed complex.", "zero_point_terms": "They are harmonic, from the vibrations of 12 atoms at and around the reacting bonds, with all the others held. DFT's are from central differences of 0.03 Å, which soften the turning of an X–H, so that a free H₂'s or HF's reads up to about 200i cm⁻¹. "}, "known_errors": ["Where 17 saddles from the same search were set against experiments, mostly for small molecules on silicon and metals, r²SCAN+rVV10's energy from the gas was off by 0.38 eV on average (70% of their mean size), and too low in 16. Against seven measured activation energies of eliminations from silanes, halodisilanes and germanes in the gas, r²SCAN+rVV10 with zero-point terms was off by 0.18 eV on average (8%), and missed our mark on the changes between like reactions (0.28 eV off, or about 100% of their mean size). On those molecules ωB97M-V (7%) and CCSD(T) (5%) met our marks. The highest step of one atom's removal didn't predict the measured activation energies of eight whole etches of Si and SiO₂, and missed our mark. Three of those, all by halogens or their atoms, had a stage for which no path to a stable product was found, and the other five were off by 0.8 eV on average (about 80%). These checks, and any counts of repeated searches, are from calculations in our DFT code, another code. The quickest 26 of 28 steps that were searched afresh in both codes had the same sort of outcome, though in one a search found only a part of the path. Their r²SCAN+rVV10 barriers and other energies differed by a mean 0.018 eV (under 2%), and by at most 0.05 eV but for two reaction energies (0.13 and 0.28 eV), whose searches probably found different products. The other 2 weren't compared.", "In a random 44 steps with a whole barrier, a harder search from another seed moved that by a mean 0.04 eV (3%), and lowered no highest saddle by over 0.05 eV, but in two it found only a barrier 0.3 or 0.5 eV (5 or 48%) higher. Of eight with a partial or stray path, it lowered one by 1.05 eV (75% of those barriers' mean). Of 11 with no barrier, it gave a saddle in one. ", "Energies are electronic ones, extrapolated to no smearing, with no zero-point, thermal or entropy terms and no spin–orbit coupling. They hold for this slab and coverage, and the slab's size wasn't varied for this case."], "doubts": ["This is one patch of 1.2 nm² of one glass, whose sites differ from each other and from other patches'. Its top has tetrahedra that share an edge, which may be unusually reactive."], "reacting_bonds": {"mechanism_searched": "The reacting Si atom gains F, and the N atom from which it parts gains H. The proton goes by way of H₂O, which takes it and gives up one of its own.", "where_the_product's_search_began": "by a relay", "bonds_to_form": ["Si84–F114", "O116–H115", "N77–H117"], "bonds_to_break": ["F114–H115", "O116–H117", "Si84–N77"]}, "outcome": "No path for this step was found, so the barrier is unknown. The search ended thus: “What stays took another site.” The product is the lowest that a separate search with the potential found, relaxed by DFT.", "values": [{"quantity": "barrier", "definition": "No path was found.", "eV": null}, {"quantity": "adsorption energy", "definition": "The energy of the adsorbed complex less that of the reactants apart. It's negative where the gas binds, before it reacts. Only places near the reacting sites were searched.", "eV": {"r²SCAN+rVV10": -1.56, "HSE06-D3(BJ)": -1.44, "rev-vdW-DF2": -1.47, "RPBE": -0.78}, "agreement": "The slab's 3 methods with dispersion agree on the sign, and span 0.12 eV, or 8% of r²SCAN+rVV10's value. RPBE, without dispersion, has the same sign as r²SCAN+rVV10.", "zero_point_term_to_add_eV": {"r²SCAN+rVV10": 0.18}}, {"quantity": "reaction energy", "definition": "The energy of the products apart less that of the reactants apart. It's negative where the step releases energy.", "eV": null, "withheld_because": ["The surface after the step isn't the equation's product, since Si84–N77 formed again as it relaxed."]}], "states": {"about": "All of these are r²SCAN+rVV10's, unless a key names another method. An atom's number is its place in the cell, and a bonded neighbour is any atom within about 1.3 times the sum of the covalent radii, which at a saddle can be a mere contact. Energies count from the surface before the step, with any arriving gas far away. Stiff vibrations are the harmonic ones above 1300 cm⁻¹, of the atoms around the reacting bonds alone. A slab's gap and edges are those of the whole thin slab at its k-points, surface states and underside included, so they aren't the material's own. Where a molecule has no bound empty level, its LUMO is a state of its box. The dipole is the whole cell's, and is positive where its positive end is on top. Bader's charges are from VASP's smooth valence density, in basins that critic2 found, and in tests lay up to 0.23 e from those of our DFT code (about 6% of Si's, and 10% of H's). ", "in_order": [{"state": "the surface before the step", "is": "a minimum", "lengths_Å": {"Si84–N77": 1.7}, "bonded_neighbours_Å": {"N77": "Si84 1.70, Si64 1.74, Si72 1.78", "Si84": "F113 1.59, O74 1.62, O78 1.62, N77 1.70"}, "bader_charges_e": {"N77": -2.31, "Si84": 3.23}, "gap_eV": {"r²SCAN+rVV10": 4.48, "HSE06-D3(BJ)": 5.28}, "band_edges_from_the_vacuum_eV": {"r²SCAN+rVV10": {"highest_filled": -6.01, "lowest_empty": -1.52}, "HSE06-D3(BJ)": {"highest_filled": -6.67, "lowest_empty": -1.39}}, "dipole_e_Å": -0.38}, {"state": "the first arriving gas", "is": "a molecule of HF", "lengths_Å": {"F114–H115": 0.92}, "stiff_vibrations_per_cm": [4055], "bonded_neighbours_Å": {"F114": "H115 0.92", "H115": "F114 0.92"}, "bader_charges_e": {"F114": -0.77, "H115": 0.77}, "homo_lumo_gap_eV": {"r²SCAN+rVV10": 9.72, "HSE06-D3(BJ)": 10.73}}, {"state": "the second arriving gas", "is": "a molecule of H₂O", "lengths_Å": {"O116–H117": 0.96}, "stiff_vibrations_per_cm": [1629, 3778, 3882], "bonded_neighbours_Å": {"O116": "H117 0.96, H118 0.96", "H117": "O116 0.96"}, "bader_charges_e": {"O116": -1.25, "H117": 0.62}, "homo_lumo_gap_eV": {"r²SCAN+rVV10": 7.19, "HSE06-D3(BJ)": 7.95}}, {"state": "the adsorbed complex", "is": "a minimum off the path, the lowest that was found with the gas whole, which may lie at another site", "energy_eV": -1.56, "lengths_Å": {"O116–H115": 4.02, "F114–H115": 0.97, "O116–H117": 0.97, "H115–N79": 1.66, "O116–H110": 1.62}, "stiff_vibrations_per_cm": [1659, 2949, 3557, 3782], "bonded_neighbours_Å": {"N79": "H98 1.03, Si75 1.72, Si62 1.73", "H110": "O109 1.00", "F114": "H115 0.97", "H115": "F114 0.97", "O116": "H118 0.96, H117 0.97", "H117": "O116 0.97"}, "bader_charges_e": {"N79": -2.01, "H110": 0.71, "F114": -0.83, "H115": 0.75, "O116": -1.29, "H117": 0.67, "sum over the atoms from the gas": -0.06}, "gap_eV": {"r²SCAN+rVV10": 4.49, "HSE06-D3(BJ)": 5.29}, "dipole_e_Å": -0.67}, {"state": "the surface after the step", "is": "a minimum", "lengths_Å": {"Si84–F114": 1.6, "N77–H117": 1.03, "Si84–N77": 2.18}, "stiff_vibrations_per_cm": [3351], "bonded_neighbours_Å": {"N77": "H117 1.03, Si64 1.77, Si72 1.82, Si84 2.18", "Si84": "F114 1.60, F113 1.66, O74 1.62, O78 1.65, N77 2.18", "F114": "Si84 1.60", "H117": "N77 1.03"}, "bader_charges_e": {"N77": -2.0, "Si84": 3.26, "F114": -0.85, "H117": 0.49}, "gap_eV": {"r²SCAN+rVV10": 4.47, "HSE06-D3(BJ)": 5.27}, "band_edges_from_the_vacuum_eV": {"r²SCAN+rVV10": {"highest_filled": -5.87, "lowest_empty": -1.4}, "HSE06-D3(BJ)": {"highest_filled": -6.54, "lowest_empty": -1.27}}, "dipole_e_Å": -0.31}, {"state": "the leaving gas", "is": "a molecule of H₂O", "lengths_Å": {"O116–H115": 0.96}, "stiff_vibrations_per_cm": [1628, 3777, 3881], "bonded_neighbours_Å": {"H115": "O116 0.96", "O116": "H118 0.96, H115 0.96"}, "bader_charges_e": {"H115": 0.61, "O116": -1.23}, "homo_lumo_gap_eV": {"r²SCAN+rVV10": 7.19, "HSE06-D3(BJ)": 7.95}}]}, "structures": {"about": "Positions in Å of the reacting groups and the atoms that hold them, with the vacuum along +z. The minima and saddles are r²SCAN+rVV10's. The slab is periodic in its plane, so two bonded atoms may be printed a cell apart.", "the surface before the step": "Si64 3.67 3.38 13.60; Si72 3.24 1.13 14.42; O74 6.61 1.05 14.68; N77 4.35 2.43 14.89; O78 6.78 3.75 14.93; Si84 5.99 2.39 15.34; F113 6.15 2.26 16.91", "the surface after the step": "Si64 3.71 3.36 13.65; Si72 3.23 1.09 14.43; O74 6.60 1.00 14.65; N77 4.39 2.38 14.97; O78 6.66 3.84 14.98; Si84 6.48 2.31 15.58; F113 8.03 2.20 16.18; F114 5.81 2.23 17.03; H117 4.02 2.78 15.84"}, "run_times": ["r²SCAN+rVV10 relaxation in VASP, with the learned potential PET-MAD choosing the steps (113 atoms): 473 s on 16 vCPUs (AMD EPYC).", "r²SCAN+rVV10 single point in VASP, after a rough start in RPBE, 14 runs (113 to 118 atoms): 180 to 973 s each on 32 vCPUs (AMD EPYC, Intel Xeon).", "search for the lowest product with the learned potential PET-MAD and D3(BJ), 2 runs (115 to 118 atoms): 384 to 600 s each on 16 vCPUs (AMD EPYC, Intel Xeon).", "search for the step's paths with the learned potential PET-MAD and D3(BJ), 2 runs (118 atoms): 7,002 to 10,295 s each on 16 vCPUs (AMD EPYC).", "starts for a second search with the learned potential PET-MAD and D3(BJ), 2 runs (118 atoms): 419 to 625 s each on 8 vCPUs (AMD EPYC).", "searches for saddles and their ends with a learned potential, and not DFT, 2 runs (118 atoms): 38 to 106 s each on one shared H100.", "single points on a second search's paths with the learned potential PET-MAD and D3(BJ), 2 runs (118 atoms): 235 to 255 s each on 4 vCPUs (AMD EPYC, Intel Xeon).", "r²SCAN+rVV10 relaxation in VASP, with the learned potential PET-MAD choosing the steps, 13 runs (113 to 118 atoms): 240 to 563 s each on 32 vCPUs (AMD EPYC, Intel Xeon).", "r²SCAN+rVV10 relaxation of a molecule in VASP, with the learned potential PET-MAD choosing the steps, 3 runs (2 to 3 atoms): 79 to 112 s each on 8 vCPUs (AMD EPYC, Intel Xeon).", "r²SCAN+rVV10 single point of a molecule in VASP, after a rough start in RPBE, 3 runs (2 to 3 atoms): 91 to 117 s each on 8 vCPUs (AMD EPYC, Intel Xeon).", "r²SCAN+rVV10 search for saddles and their ends in VASP, with the learned potential PET-MAD choosing the steps, 2 runs (118 atoms): 9,895 to 23,235 s each on 32 vCPUs (AMD EPYC, Intel Xeon).", "first guesses at the step's saddles with the learned potential PET-MAD and D3(BJ) (115 atoms): 352 s on 16 vCPUs (AMD EPYC).", "relaxations with a learned potential, and not DFT (115 atoms): 66 s on one shared H100.", "checks of the proposed structures with the learned potential PET-MAD and D3(BJ) (115 atoms): 29 s on 8 vCPUs (AMD EPYC).", "rev-vdW-DF2 single point of a molecule in VASP, after a rough start in RPBE, 3 runs (2 to 3 atoms): 27 to 38 s each on 8 vCPUs (AMD EPYC, Intel Xeon).", "RPBE single point of a molecule in VASP, after a rough start in RPBE, 3 runs (2 to 3 atoms): 13 to 20 s each on 8 vCPUs (AMD EPYC, Intel Xeon).", "HSE06-D3(BJ) single point of a molecule in VASP, after a rough start in RPBE, 3 runs (2 to 3 atoms): 25 to 33 s each on 8 vCPUs (AMD EPYC, Intel Xeon).", "rev-vdW-DF2 single point in VASP, after a rough start in RPBE, 3 runs (113 to 118 atoms): 126 to 243 s each on 16 vCPUs (AMD EPYC).", "RPBE single point in VASP, after a rough start in RPBE, 3 runs (113 to 118 atoms): 132 to 231 s each on 16 vCPUs (AMD EPYC, Intel Xeon).", "HSE06-D3(BJ) single point in VASP, after a rough start in RPBE, 3 runs (113 to 118 atoms): 248 to 508 s each on 32 vCPUs (AMD EPYC).", "r²SCAN+rVV10 force constants by finite differences in VASP, 3 runs (113 to 118 atoms): 2,457 to 3,844 s each on 32 vCPUs (AMD EPYC, Intel Xeon).", "r²SCAN+rVV10 force constants by finite differences in VASP, 3 runs (2 to 3 atoms): 263 to 425 s each on 8 vCPUs (AMD EPYC, Intel Xeon)."]}